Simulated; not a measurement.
{"formula": "RbCuPaSe3", "space_group": "Cmcm", "property": "relaxed structure and formation energy", "method": {"name": "r²SCAN+rVV10", "program": "dft", "known_error": "On compounds of Pa to Cm in our tests, with or without rVV10, it missed over 50 measured formation enthalpies by 0.07 to 0.08 eV per atom and 147 volumes by 2.2% on average. Its competing phases and elements may have used any of our builds. Put on one zero, their energies agreed within 0.13 meV per atom in nine of ten, but about one magnetic run in fifty ended in another state."}, "notes": ["A learned potential took the relaxation's first steps, and DFT finished it. No distortion of lower symmetry was looked for, except any that an order of spins or orbitals brings, so the crystal may be unstable against one.", "The values with spin–orbit coupling rest on a further run, with no atom moved and the spins started along c. All the others leave it out. With Pa to Cm we haven't tested the coupling's effect on the formation energy against measurement, and it can differ much between functionals and between programs.", "The hull is built from a list of measured and predicted phases of these elements, in the same method. Most of those were relaxed by a learned potential and then loosely by DFT, which in a few left the potential's cell as it was.", "In our tests the cohesive energies of 22 transition metals missed by 0.4 eV per atom on average, and a compound carries its elements' errors in proportion.", "In our tests the cohesive energies of Th to Cm missed by up to 1 eV per atom.", "A label such as Se1 counts that element's sites, in the structure's order.", "The formation energy is relative to bcc Rb, fcc Cu, tetragonal Pa and trigonal Se.", "Our list of phases has no other structure of this formula, so none was compared.", "Few compounds of Pa have been made, so a missing competing phase is likelier than usual.", "A partly filled 5f shell has several states in r²SCAN, and a calculation can end in one that is up to 0.1 eV per atom above the lowest, with another gap and another ranking of the magnetic orders.", "The moments on protactinium are the spins alone, without the orbital moment, which opposes the spin and is usually as large or larger. The real moments on protactinium, and their order, may be quite different, or they may vanish.", "Protactinium has no stable isotope, so this crystal is radioactive.", "Its gap is called direct or indirect in the zone of the magnetic cell, which is twice as large as the crystal's primitive cell and folds its bands. r²SCAN puts the filled 5f levels of protactinium too high and the empty ones too low, so the real gap may be much wider than r²SCAN's.", "With spin–orbit coupling a gap in r²SCAN+rVV10 is usually too narrow, so it needn't be nearer the real one than the gap without.", "r²SCAN+rVV10 can choose the wrong magnetic order, or give one to a crystal that really has none."], "caution": "Some of these results are doubtful; see the notes after them.", "structure": {"cell": {"a": 4.157, "b": 14.846, "c": 10.775}, "sites": [["Rb", "4c", 0, 0.2565, 0.25], ["Cu", "4c", 0, 0.5337, 0.25], ["Pa", "4a", 0, 0, 0], ["Se", "4c", 0, 0.9384, 0.25], ["Se", "8f", 0, 0.3745, 0.5625]], "relaxed_in": "r²SCAN+rVV10", "before_relaxation": {"source": "a calculated one from the Open Quantum Materials Database", "space_group": "Cmcm", "cell": {"a": 4.117, "b": 15.294, "c": 10.755}, "sites": [["Rb", "4c", 0, 0.2566, 0.25], ["Cu", "4c", 0, 0.5323, 0.25], ["Pa", "4a", 0, 0, 0], ["Se", "4c", 0, 0.938, 0.25], ["Se", "8f", 0, 0.3769, 0.562]]}}, "values": {"formation_energy_eV_per_atom": -1.366, "energy_above_hull_meV_per_atom": 0, "cohesive_energy_eV_per_atom": 4.69, "band_gap_eV": 0.77, "gap_is_direct": false, "least_direct_gap_eV": 0.78, "density_g_per_cm3": 6.16, "volume_Å3_per_atom": 27.71, "magnetic_order": "antiferromagnetic", "kind_of_order_is_decided_in_this_method": true, "net_moment_μB_per_formula_unit": 0.0, "formation_energy_with_spin_orbit_eV_per_atom": -1.363, "band_gap_with_spin_orbit_eV": 0.62, "dimensions_of_bonding": 3, "is_polar": false, "nearest_neighbours_Å": {"Cu–Se": 2.44, "Pa–Se": 2.84, "Rb–Se": 3.41}, "neighbours": {"Rb": "8 Se (2 at 3.41, 4 at 3.49 and 2 at 3.80 Å)", "Cu": "4 Se (2 at 2.44 and 2 at 2.51 Å) [CuSe₄ tetrahedron]", "Pa": "6 Se (2 at 2.84 and 4 at 2.87 Å) [PaSe₆ octahedron]", "Se1": "2 Cu at 2.51 Å (112° apart), 2 Pa at 2.84 Å and 2 Rb at 3.41 Å", "Se2": "1 Cu at 2.44 Å, 2 Pa at 2.87 Å and 3 Rb (2 at 3.49 and 1 at 3.80 Å)"}, "shortest_distances_of_other_pairs_Å": {"Cu–Pa": 3.44, "Rb–Cu": 3.91}, "lowest_mixture_of_other_formulas": [{"formula": "RbPaSe3", "space_group": "Cmcm", "share_of_atoms": 0.833, "formation_energy_eV_per_atom": -1.597, "structure_is_from": "our own calculations"}, {"formula": "Cu", "share_of_atoms": 0.167}], "energy_above_that_mixture_meV_per_atom": -35}, "notes_on_the_results": {"notes": ["Through its 4 Se, Cu shares edges with 4 Pa, and corners with 2 Cu (Cu–Se–Cu 112°). Through its 6 Se, Pa shares edges with 4 Cu and 2 Pa, and corners with 2 Pa (Pa–Se–Pa 143°). That count leaves out Rb.", "Its band edges weren't searched for again with spin–orbit coupling, so its gap with that may be too wide."]}, "run_times": {"relaxation_and_ground_state": ["The learned potential PET-MAD, first guess at the structure, which DFT may not use (12 atoms): 38 s on 4 vCPUs (AMD EPYC).", "r²SCAN+rVV10 single point, 2 runs (12 atoms): 20 s (120 k-points, light settings) and 35 s (48 k-points, spin-polarised) on 4 vCPUs (Intel Xeon).", "r²SCAN+rVV10 single point, 15 runs (spin-polarised): from 10 s (12 atoms, 108 k-points, light settings) to 2.6 min (24 atoms, 72 k-points, light settings) on 16 vCPUs, summing to 11 min.", "r²SCAN+rVV10 relaxation, 2 runs (spin-polarised, 5 steps): 17 s (12 atoms, 120 k-points) and 2.3 min (24 atoms, 36 k-points) on 16 vCPUs.", "r²SCAN+rVV10 single point with band energies, 3 runs (24 atoms, spin-polarised): from 23 s (20 k-points, bands at 16 k-points) to 2.2 min (60 k-points, bands at 99 k-points) on 16 vCPUs (AMD EPYC), summing to 3.5 min.", "r²SCAN+rVV10+SOC single point with band energies (24 atoms, 20 k-points, bands at 16 k-points): 91 s on 16 vCPUs (AMD EPYC).", "Together these used 5.0 vCPU-hours."]}}